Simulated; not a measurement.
{"formula": "KLiPbSe2", "space_group": "C2/m", "property": "effective masses", "method": {"name": "r²SCAN+rVV10 without spin–orbit coupling or phonons, as the bare bands' conductivity masses, averaged over each edge's carriers at 300 K", "program": "The DFT code and BoltzTraP2 26.3.1", "known_error": "Without spin–orbit coupling, masses in compounds of Tl, Pb, Bi, Po or At can be far off, and in our tests on two lead chalcogenides were about four times the measured ones or more."}, "notes": ["The layers lie in the bc plane.", "A carrier's mass is the harmonic mean over directions.", "The distance to the next band is the least at one k-point, among the states within 0.1 eV of the edge.", "Spin–orbit coupling on its heavy atoms can change the masses markedly.", "Coordinates of k are in the reciprocal axes of the conventional cell.", "The remaining notes are on the crystal's structure and ground state.", "Without spin–orbit coupling, the gap in r²SCAN+rVV10 of a compound of Pb, Bi or Po can be far wider than the real one, as it is in PbTe and Bi₂Te₃.", "With spin–orbit coupling a gap in r²SCAN+rVV10 is usually too narrow, so it needn't be nearer the real one than the gap without."], "caution": "Some of these results are doubtful; see the notes after them.", "values": {"electron_mass_mₑ": 0.31, "electron_masses_by_direction_mₑ": {"along b": 0.19, "at 12° from c": 0.34, "at 12° from the normal to the bc plane": 0.64}, "electron_mass_within_layers_mₑ": 0.25, "electron_density_of_states_mass_mₑ": 0.34, "effective_density_of_conduction_states_at_300_K_per_cm3": 4.9e+18, "conduction_bottom_at": "zone-boundary point k = (1, 0, 0)", "distance_to_the_next_conduction_band_eV": 1.05, "hole_mass_mₑ": 2.0, "hole_masses_by_direction_mₑ": {"at 3° from the normal to the bc plane": 1.5, "along b": 1.7, "at 3° from c": 4.1}, "hole_mass_within_layers_mₑ": 2.4, "hole_density_of_states_mass_mₑ": 4.5, "effective_density_of_valence_states_at_300_K_per_cm3": 2.4e+20, "valence_top_at": "zone-boundary point k = (0, 0, 0.5)", "distance_to_the_next_valence_band_eV": 0.07}, "structure": {"cell": {"a": 15.182, "b": 4.343, "c": 8.814, "beta": 82.56}, "sites": [["K", "4i", 0.1954, 0, 0.201], ["Li", "4i", 0.1901, 0, 0.5794], ["Pb", "4i", 0.4648, 0, 0.2408], ["Se", "4i", 0.1355, 0, 0.8662], ["Se", "4i", 0.3632, 0, 0.5265]], "relaxed_in": "r²SCAN+rVV10", "starting_structure": "a calculated one from the Alexandria database"}, "ground_state": {"method": "r²SCAN+rVV10", "program": "dft", "energy_above_hull_meV_per_atom": 55, "magnetic_order": "none"}, "notes_on_the_results": {"notes": ["HSE06 puts the valence top near k = (1, 0.18, 0), so the holes' masses may differ from these.", "The remaining notes are on the crystal's structure and ground state.", "The crystal's relaxation moved far from the starting structure."]}, "run_times": {"this_property": ["r²SCAN+rVV10 single point with band energies, 6 runs (10 atoms, 36 k-points): from 7 s (bands at 58 k-points) to 34 s (bands at 320 k-points) on 16 vCPUs, summing to 91 s.", "r²SCAN+rVV10 single point with band energies (10 atoms, 36 k-points, bands at 1 k-point): 6 s on 4 vCPUs (AMD EPYC).", "BoltzTraP2, band interpolation and Boltzmann transport (10 atoms, 5 bands, 715 irreducible k-points): 26 s on 4 vCPUs (Intel Xeon).", "Together these used 26 vCPU-minutes."]}}